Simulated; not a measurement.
{"material": "amorphous Si₅₈Y₃₀B₁₂ oxide", "family": "silicate glasses and oxynitrides", "design": {"base": "Si", "second": "B", "second_percent": 12, "third": "Y", "third_percent": 30, "fourth": null, "fourth_percent": 0, "nitrogen": 0}, "nominal_atomic_percent": {"B": 4.3, "O": 64.16, "Si": 20.79, "Y": 10.75}, "method": "One cell of this glass, which learned potentials quenched from the melt and DFT then relaxed. One cell's values scatter about the glass's. Springs kept the hot anions from pairing. So fast a quench leaves more disorder than a real glass has, and the composition may really crystallise or unmix. VASP then calculated the cells in r²SCAN+rVV10 at one k-point, without spin. A cell counts as relaxed if no force is over 0.15 eV/Å. A learned potential proposes how the ions follow a strain or a field, and directions in which it slides are pinned. That can leave one cell's modulus a fifth too high. The moduli are Voigt's averages, an upper bound. Neighbours are counted within 1.32 times the cation's usual distance to its three nearest anions, and their means are over the cations. The mean bond length averages each kind of bond's median. The formation energy is from the elements' crystals and molecules, whose runs had their own cutoff and k-meshes, with no correction. The electrons' responses are plain r²SCAN's. The spectrum is of independent electrons on a finer mesh, with the empty bands raised by HSE06's shift. Tauc's line is fitted where α is 30,000 to 200,000 per cm, and no gap is given where it ends well below the cells' lowest transitions. The index is at 633 nm, from ε∞ in a finite field, with that spectrum's dispersion.", "check_against_measurements": {"summary": "Against measurements on dense films and bulk glasses of oxides and oxynitrides, this method's mean error, and its root-mean-square error in a change, were: density 1% low and 5% (45 cases); Young's modulus 18% low and 21% (29 cases); index 1% high and 3% (34 cases); dielectric constant κ 3% low and 37% (76 cases); Tauc gap 13% low and 23% (31 cases, and 1 with no value). Over amorphous materials of all sorts, they were 1% high and 2% for 50 bond lengths, and 1% high and 13% for 53 coordination numbers. No formation energy or thermal conductivity was compared.", "properties": {"density": {"bar": "met", "least_change_taken_as_resolved": "12%"}, "Young's modulus": {"bar": "missed, with an error in a change of 21% (23% among films), against a bar of 11% and 64% for predicting no change", "least_change_taken_as_resolved": "26%"}, "refractive index": {"bar": "missed, with an error in a change of 4.1% among films, against a bar of 3.5% and 19% for predicting no change", "least_change_taken_as_resolved": "7%"}, "dielectric constant κ": {"bar": "missed, with an error in a change of 37% (45% among films), against a bar of 15% and 90% for predicting no change", "least_change_taken_as_resolved": "57%"}, "Tauc gap": {"bar": "missed, with an error in a change of 23%, against a bar of 9% and 39% for predicting no change", "least_change_taken_as_resolved": "26%"}, "mean bond length": {"bar": "missed, with an error in a change of 2.7% among films, against a bar of 2% and 22% for predicting no change", "least_change_taken_as_resolved": "4%"}, "mean coordination number": {"bar": "missed, with an error in a change of 13% (15% among films), against a bar of 10% and 69% for predicting no change", "least_change_taken_as_resolved": "17%"}}}, "atoms_in_the_cell": {"B": 4, "O": 66, "Si": 21, "Y": 12}, "density_g_per_cm3": 3.359, "youngs_modulus_gpa": 86.464, "mean_coordination": 4.649, "mean_bond_length_angstrom": 1.902, "formation_energy_ev_per_atom": -3.234, "static_dielectric_constant": 7.241, "refractive_index": 1.667, "tauc_gap_ev": 6.757, "bulk_modulus_gpa": 68.387, "shear_modulus_gpa": 33.532, "electronic_dielectric_constant": 2.736, "hse06_gap_between_levels_at_gamma_ev": 5.96, "failures": [], "structure_from_the_learned_potential": {"cubic_cell_side_angstrom": 11.13, "positions_angstrom": {"B": [[2.061, 0.765, 0.918], [8.977, 9.621, 6.347], [4.606, 9.486, 0.711], [7.033, 9.697, 7.801]], "O": [[2.591, 2.106, 7.221], [3.413, 1.226, 0.85], [8.062, 2.457, 10.27], [2.609, 7.687, 9.68], [8.66, 7.816, 2.663], [10.283, 9.782, 9.944], [6.759, 4.554, 5.79], [5.415, 10.014, 1.757], [1.779, 5.894, 7.837], [5.183, 7.16, 7.065], [11.075, 4.076, 3.738], [2.883, 3.966, 5.335], [1.503, 0.284, 10.906], [4.484, 0.631, 5.538], [9.785, 0.516, 4.593], [3.75, 5.343, 9.297], [9.282, 4.149, 5.616], [7.25, 8.52, 8.477], [0.31, 3.18, 9.746], [5.604, 3.656, 10.23], [6.388, 6.692, 2.01], [4.135, 5.284, 0.767], [1.425, 9.058, 3.235], [1.307, 6.01, 2.664], [0.482, 3.327, 6.279], [7.73, 10.045, 6.667], [9.255, 9.178, 5.082], [6.091, 6.16, 10.357], [6.602, 7.54, 4.564], [3.764, 7.726, 2.996], [5.154, 8.235, 0.177], [0.006, 4.201, 1.123], [5.963, 10.471, 8.155], [9.705, 4.991, 10.085], [7.584, 3.0, 3.846], [1.511, 0.869, 2.123], [7.796, 10.984, 1.089], [2.189, 10.289, 5.747], [2.305, 3.66, 2.473], [3.764, 1.316, 9.337], [1.223, 8.124, 6.745], [1.066, 10.314, 8.302], [7.855, 7.717, 11.105], [10.405, 0.976, 8.494], [0.185, 5.916, 5.689], [1.226, 5.559, 10.427], [10.337, 6.842, 8.016], [1.848, 1.676, 4.673], [5.914, 1.244, 2.689], [4.999, 3.558, 3.193], [7.718, 4.753, 8.207], [3.45, 10.484, 3.545], [7.434, 10.467, 3.574], [3.134, 9.373, 1.151], [11.079, 8.197, 0.874], [9.973, 9.682, 7.267], [8.103, 5.568, 3.731], [5.846, 1.287, 11.013], [6.907, 3.282, 1.338], [7.312, 2.323, 7.396], [10.058, 9.965, 2.751], [4.448, 10.279, 10.611], [4.59, 9.021, 5.375], [4.352, 6.234, 4.938], [3.405, 9.528, 7.827], [5.166, 3.649, 7.51]], "Si": [[6.661, 10.957, 2.202], [5.214, 7.513, 5.445], [7.434, 6.985, 3.269], [11.124, 4.498, 10.655], [6.373, 2.825, 2.786], [2.978, 9.05, 2.762], [1.982, 9.49, 7.171], [9.012, 10.397, 3.948], [6.682, 2.677, 10.985], [10.852, 4.376, 5.299], [1.99, 2.742, 5.873], [4.376, 0.767, 10.701], [7.932, 4.312, 4.715], [2.301, 6.145, 9.413], [6.762, 3.838, 7.27], [3.783, 10.386, 5.157], [4.86, 5.045, 10.532], [10.518, 10.506, 8.531], [0.485, 6.717, 7.104], [6.4, 7.227, 0.471], [0.907, 4.452, 2.457]], "Y": [[10.926, 7.666, 2.906], [4.931, 8.567, 8.921], [3.885, 5.22, 6.793], [5.088, 1.345, 7.5], [9.131, 9.35, 0.744], [3.461, 1.908, 3.152], [8.458, 6.607, 9.124], [0.656, 11.104, 3.924], [1.502, 1.534, 9.009], [1.339, 9.155, 10.757], [9.236, 2.983, 8.71], [3.681, 5.55, 2.882]]}}, "structure_relaxed_by_dft": {"cubic_cell_side_angstrom": 11.085, "positions_angstrom": {"B": [[2.035, 0.764, 0.916], [8.967, 9.553, 6.291], [4.557, 9.427, 0.712], [7.032, 9.67, 7.766]], "O": [[2.625, 2.113, 7.186], [3.398, 1.214, 0.858], [8.073, 2.411, 10.202], [2.612, 7.671, 9.602], [8.615, 7.804, 2.639], [10.221, 9.756, 9.876], [6.711, 4.554, 5.762], [5.369, 9.943, 1.764], [1.76, 5.838, 7.819], [5.165, 7.153, 7.05], [11.011, 4.03, 3.743], [2.856, 3.983, 5.292], [1.478, 0.292, 10.852], [4.473, 0.667, 5.474], [9.709, 0.495, 4.622], [3.736, 5.302, 9.268], [9.238, 4.127, 5.639], [7.243, 8.493, 8.448], [0.334, 3.186, 9.692], [5.61, 3.616, 10.185], [6.351, 6.643, 2.022], [4.126, 5.233, 0.773], [1.381, 9.025, 3.248], [1.267, 5.979, 2.671], [0.485, 3.321, 6.295], [7.724, 9.985, 6.618], [9.237, 9.09, 5.025], [6.073, 6.119, 10.319], [6.602, 7.515, 4.562], [3.721, 7.689, 2.971], [5.097, 8.17, 0.186], [11.067, 4.158, 1.126], [5.974, 10.457, 8.132], [9.662, 4.98, 10.047], [7.564, 2.972, 3.85], [1.482, 0.867, 2.121], [7.742, 10.953, 1.105], [2.183, 10.263, 5.719], [2.285, 3.635, 2.463], [3.758, 1.326, 9.308], [1.276, 8.081, 6.724], [1.081, 10.264, 8.278], [7.805, 7.707, 11.076], [10.382, 0.983, 8.4], [0.177, 5.9, 5.667], [1.221, 5.564, 10.421], [10.309, 6.846, 7.997], [1.823, 1.676, 4.663], [5.867, 1.231, 2.691], [4.993, 3.555, 3.185], [7.684, 4.754, 8.173], [3.418, 10.45, 3.512], [7.365, 10.392, 3.582], [3.08, 9.337, 1.138], [11.027, 8.175, 0.859], [9.978, 9.635, 7.192], [8.102, 5.543, 3.721], [5.841, 1.262, 10.982], [6.924, 3.243, 1.335], [7.285, 2.325, 7.351], [9.992, 9.965, 2.712], [4.424, 10.227, 10.568], [4.593, 9.01, 5.333], [4.34, 6.225, 4.92], [3.443, 9.551, 7.778], [5.133, 3.646, 7.498]], "Si": [[6.603, 10.896, 2.211], [5.207, 7.501, 5.427], [7.414, 6.954, 3.262], [11.079, 4.484, 10.619], [6.358, 2.806, 2.78], [2.927, 9.013, 2.751], [2.009, 9.463, 7.146], [8.949, 10.342, 3.93], [6.7, 2.64, 10.934], [10.804, 4.355, 5.3], [1.989, 2.747, 5.85], [4.365, 0.762, 10.669], [7.904, 4.291, 4.711], [2.297, 6.117, 9.386], [6.724, 3.839, 7.245], [3.773, 10.366, 5.12], [4.851, 4.996, 10.491], [10.486, 10.468, 8.463], [0.496, 6.694, 7.08], [6.36, 7.183, 0.484], [0.88, 4.415, 2.458]], "Y": [[10.857, 7.627, 2.894], [4.931, 8.545, 8.896], [3.867, 5.21, 6.766], [5.062, 1.343, 7.459], [9.092, 9.352, 0.716], [3.446, 1.893, 3.147], [8.428, 6.589, 9.105], [0.619, 11.078, 3.92], [1.513, 1.543, 8.959], [1.322, 9.118, 10.691], [9.219, 2.972, 8.62], [3.655, 5.511, 2.887]]}}, "run_times": ["melt and quench on the learned potential PET-MAD-S 1.6 (with VASP's single points, to correct its pressure), 6 runs (98 to 103 atoms): 6,196 to 7,211 s each on 4 vCPUs (AMD EPYC).", "r²SCAN+rVV10 relaxation in VASP, 6 runs (98 to 103 atoms): 332 to 748 s each on 16 vCPUs (AMD EPYC, Intel Xeon).", "r²SCAN response to a field in VASP, 4 runs (98 to 103 atoms): 1,384 to 1,997 s each on 16 vCPUs (AMD EPYC, Intel Xeon).", "r²SCAN+rVV10 force constants in VASP, 4 runs (98 to 103 atoms): 618 to 797 s each on 16 vCPUs (AMD EPYC).", "r²SCAN+rVV10 elastic constants in VASP, 6 runs (98 to 103 atoms): 671 to 1,263 s each on 16 vCPUs (AMD EPYC, Intel Xeon).", "HSE06 levels in VASP, 4 runs (98 to 103 atoms): 152 to 240 s each on 16 vCPUs (AMD EPYC, Intel Xeon).", "r²SCAN optical spectrum in VASP, 4 runs (98 to 103 atoms): 650 to 972 s each on 16 vCPUs (AMD EPYC).", "r²SCAN response to a field in VASP (again, by damped steps, as the Born charges had missed their sum rule) (98 atoms): 3,608 s on 16 vCPUs (AMD EPYC)."]}